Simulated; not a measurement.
{"formula": "Y2ZnS", "space_group": "Cmcm", "property": "relaxed structure and formation energy", "method": {"name": "r²SCAN", "program": "dft", "known_error": "On compounds other than oxides and halides in our tests, it missed measured formation enthalpies by 0.06 eV per atom and volumes by 1.6% on average. Its competing phases and elements may have used any of our builds. Put on one zero, their energies agreed within 0.13 meV per atom in nine of ten, but about one magnetic run in fifty ended in another state."}, "notes": ["A learned potential took the relaxation's first steps, and DFT finished it. No distortion of lower symmetry was looked for, except any that an order of spins or orbitals brings, so the crystal may be unstable against one.", "The hull is built from a list of measured and predicted phases of these elements, in the same method. Most of those were relaxed by a learned potential and then loosely by DFT, which in a few left the potential's cell as it was.", "In our tests the cohesive energies of 22 transition metals missed by 0.4 eV per atom on average, and a compound carries its elements' errors in proportion.", "The states at the Fermi level are averaged over about 0.1 eV.", "A label such as Y1 counts that element's sites, in the structure's order.", "The formation energy is relative to hcp Y (ferromagnetic in r²SCAN, unlike the real metal; the moments lower that metal by about 40 meV per Y atom), hcp Zn and orthorhombic S₈.", "Our list of phases has no other structure of this formula, so none was compared."], "structure": {"cell": {"a": 3.941, "b": 22.415, "c": 4.05}, "sites": [["Y", "4c", 0, 0.0722, 0.25], ["Y", "4c", 0, 0.3154, 0.25], ["Zn", "4c", 0, 0.4624, 0.25], ["S", "4c", 0, 0.1936, 0.25]], "relaxed_in": "r²SCAN", "before_relaxation": {"source": "a calculated one from the Alexandria database", "space_group": "Cmcm", "cell": {"a": 3.902, "b": 22.511, "c": 4.111}, "sites": [["Y", "4c", 0, 0.0728, 0.25], ["Y", "4c", 0, 0.3147, 0.25], ["Zn", "4c", 0, 0.4622, 0.25], ["S", "4c", 0, 0.1936, 0.25]]}}, "values": {"formation_energy_eV_per_atom": -1.342, "energy_above_hull_meV_per_atom": 0, "cohesive_energy_eV_per_atom": 4.51, "band_gap_eV": 0.0, "states_at_fermi_level_per_eV_per_atom": 0.58, "unenhanced_sommerfeld_coefficient_mJ_per_K2_per_mol_of_atoms": 1.37, "density_g_per_cm3": 5.11, "volume_Å3_per_atom": 22.36, "magnetic_order": "none", "dimensions_of_bonding": 3, "is_polar": false, "nearest_neighbours_Å": {"Zn–Zn": 2.64, "Y–S": 2.72}, "neighbours": {"Y1": "1 S at 2.72 Å and 6 Zn (4 at 2.93 and 2 at 3.15 Å)", "Y2": "5 S (1 at 2.73 and 4 at 2.83 Å) and 1 Zn at 3.29 Å [YS₅ square pyramid]", "Zn": "2 Zn at 2.64 Å (100° apart) and 7 Y (4 at 2.93, 2 at 3.15 and 1 at 3.29 Å)", "S": "6 Y (1 at 2.72, 1 at 2.73 and 4 at 2.83 Å) [SY₆ octahedron, angles 86 to 94°]"}, "shortest_distances_of_other_pairs_Å": {"Y–Y": 3.79}, "lowest_mixture_of_other_formulas": [{"formula": "Y6ZnS4", "space_group": "Cmcm", "share_of_atoms": 0.688, "formation_energy_eV_per_atom": -1.754, "structure_is_from": "Alexandria"}, {"formula": "YZn2", "space_group": "Imma", "share_of_atoms": 0.188, "formation_energy_eV_per_atom": -0.453, "structure_is_by_analogy": true}, {"formula": "YZn", "space_group": "Pm-3m", "share_of_atoms": 0.125, "formation_energy_eV_per_atom": -0.385, "structure_is_from": "the Materials Project"}], "energy_above_that_mixture_meV_per_atom": -4}, "notes_on_the_results": {"notes": ["Through its 1 S, Y1 shares corners with 5 Y (Y–S–Y 86 to 180°). Through its 5 S, Y2 shares edges with 8 Y, and corners with 9 Y (Y–S–Y 86 to 180°). That count leaves out Zn.", "The relaxed crystal is itself among the listed phases, one from Alexandria.", "No lower state came from starting with parallel or opposed spins."]}, "run_times": {"relaxation_and_ground_state": ["The learned potential PET-MAD, first guess at the structure, which DFT may not use (8 atoms): 12 s on 4 vCPUs (Intel Xeon).", "r²SCAN single point, 10 runs (8 atoms): from 5 s (200 k-points, light settings) to 57 s (243 k-points, spin-polarised, light settings) on 4 vCPUs, summing to 3.1 min.", "r²SCAN single point (16 atoms, 120 k-points, spin-polarised, light settings): 3 s on one H100 GPU.", "r²SCAN single point, 3 runs (16 atoms, spin-polarised, light settings): from 15 s (100 k-points) to 18 s (135 k-points) on 16 vCPUs (AMD EPYC), summing to 51 s.", "r²SCAN relaxation, 2 runs (8 atoms): 15 s (200 k-points, 5 steps) and 31 s (560 k-points, 4 steps) on 4 vCPUs (Intel Xeon).", "r²SCAN single point with band energies (8 atoms, 240 k-points, bands at 239 k-points): 45 s on 4 vCPUs (Intel Xeon Platinum 8259CL).", "Together these used 33 vCPU-minutes and 3 s of an H100."]}}